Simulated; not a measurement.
{"material": "amorphous Si₆₈B₂₂Al₁₀ oxide", "family": "silicate glasses and oxynitrides", "design": {"base": "Si", "second": "Al", "second_percent": 10, "third": "B", "third_percent": 22, "fourth": null, "fourth_percent": 0, "nitrogen": 0}, "nominal_atomic_percent": {"Al": 3.52, "B": 7.75, "O": 64.79, "Si": 23.94}, "method": "One cell of this glass, which learned potentials quenched from the melt and DFT then relaxed. One cell's values scatter about the glass's. Springs kept the hot anions from pairing. So fast a quench leaves more disorder than a real glass has, and the composition may really crystallise or unmix. VASP then calculated the cells in r²SCAN+rVV10 at one k-point, without spin. A cell counts as relaxed if no force is over 0.15 eV/Å. A learned potential proposes how the ions follow a strain or a field, and directions in which it slides are pinned. That can leave one cell's modulus a fifth too high. The moduli are Voigt's averages, an upper bound. Neighbours are counted within 1.32 times the cation's usual distance to its three nearest anions, and their means are over the cations. The mean bond length averages each kind of bond's median. The formation energy is from the elements' crystals and molecules, whose runs had their own cutoff and k-meshes, with no correction. The electrons' responses are plain r²SCAN's. The spectrum is of independent electrons on a finer mesh, with the empty bands raised by HSE06's shift. Tauc's line is fitted where α is 30,000 to 200,000 per cm, and no gap is given where it ends well below the cells' lowest transitions. The index is at 633 nm, from ε∞ in a finite field, with that spectrum's dispersion.", "check_against_measurements": {"summary": "Against measurements on dense films and bulk glasses of oxides and oxynitrides, this method's mean error, and its root-mean-square error in a change, were: density 1% low and 5% (45 cases); Young's modulus 18% low and 21% (29 cases); index 1% high and 3% (34 cases); dielectric constant κ 3% low and 37% (76 cases); Tauc gap 13% low and 23% (31 cases, and 1 with no value). Over amorphous materials of all sorts, they were 1% high and 2% for 50 bond lengths, and 1% high and 13% for 53 coordination numbers. No formation energy or thermal conductivity was compared.", "properties": {"density": {"bar": "met", "least_change_taken_as_resolved": "12%"}, "Young's modulus": {"bar": "missed, with an error in a change of 21% (23% among films), against a bar of 11% and 64% for predicting no change", "least_change_taken_as_resolved": "26%"}, "refractive index": {"bar": "missed, with an error in a change of 4.1% among films, against a bar of 3.5% and 19% for predicting no change", "least_change_taken_as_resolved": "7%"}, "dielectric constant κ": {"bar": "missed, with an error in a change of 37% (45% among films), against a bar of 15% and 90% for predicting no change", "least_change_taken_as_resolved": "57%"}, "Tauc gap": {"bar": "missed, with an error in a change of 23%, against a bar of 9% and 39% for predicting no change", "least_change_taken_as_resolved": "26%"}, "mean bond length": {"bar": "missed, with an error in a change of 2.7% among films, against a bar of 2% and 22% for predicting no change", "least_change_taken_as_resolved": "4%"}, "mean coordination number": {"bar": "missed, with an error in a change of 13% (15% among films), against a bar of 10% and 69% for predicting no change", "least_change_taken_as_resolved": "17%"}}}, "atoms_in_the_cell": {"Al": 4, "B": 8, "O": 66, "Si": 24}, "density_g_per_cm3": 2.177, "youngs_modulus_gpa": 56.286, "mean_coordination": 3.778, "mean_bond_length_angstrom": 1.591, "formation_energy_ev_per_atom": -2.877, "static_dielectric_constant": 4.083, "refractive_index": 1.475, "tauc_gap_ev": 7.444, "bulk_modulus_gpa": 41.112, "shear_modulus_gpa": 22.128, "electronic_dielectric_constant": 2.153, "hse06_gap_between_levels_at_gamma_ev": 6.012, "failures": [], "structure_from_the_learned_potential": {"cubic_cell_side_angstrom": 11.377, "positions_angstrom": {"Al": [[3.154, 5.698, 6.77], [9.494, 7.435, 7.069], [9.326, 7.909, 4.321], [4.297, 8.831, 2.082]], "B": [[3.735, 1.864, 3.193], [5.259, 11.289, 2.844], [0.478, 6.323, 7.021], [9.737, 0.74, 1.096], [2.801, 10.454, 6.404], [6.833, 7.314, 5.851], [6.428, 5.2, 2.82], [8.774, 1.345, 3.473]], "O": [[6.134, 5.879, 9.407], [1.43, 5.546, 6.536], [3.927, 5.913, 5.262], [0.886, 3.778, 8.781], [9.886, 4.385, 3.718], [5.207, 3.32, 9.407], [11.25, 10.353, 9.785], [4.116, 10.182, 9.823], [8.094, 2.53, 3.551], [10.0, 9.068, 7.934], [10.069, 8.061, 10.391], [8.282, 8.885, 3.408], [6.375, 0.363, 5.737], [2.13, 9.528, 7.12], [9.728, 3.354, 8.415], [2.145, 11.355, 5.566], [3.418, 8.736, 0.594], [4.828, 1.756, 7.241], [6.327, 7.266, 7.122], [4.213, 10.546, 2.591], [8.642, 10.217, 9.84], [5.214, 5.712, 3.005], [10.511, 6.104, 6.81], [6.064, 7.422, 4.776], [6.585, 10.983, 2.821], [8.188, 9.825, 1.046], [7.289, 4.979, 3.888], [10.993, 0.41, 0.652], [7.259, 4.002, 7.962], [8.678, 0.825, 0.211], [9.542, 0.94, 2.427], [8.241, 7.3, 5.746], [9.132, 3.773, 1.216], [8.395, 7.037, 8.702], [6.028, 8.566, 1.907], [7.438, 3.875, 10.582], [10.455, 5.625, 9.551], [0.742, 7.463, 7.793], [8.674, 3.859, 5.862], [3.367, 7.161, 7.758], [2.641, 2.497, 3.217], [4.15, 10.597, 6.484], [8.272, 1.651, 7.063], [0.698, 1.357, 9.786], [10.971, 3.53, 10.926], [6.242, 8.569, 9.43], [10.582, 6.878, 3.703], [10.247, 8.722, 5.601], [3.787, 7.857, 3.414], [8.8, 0.574, 4.593], [11.002, 11.242, 6.265], [8.5, 10.489, 6.596], [6.791, 4.888, 1.54], [6.39, 10.906, 10.793], [6.036, 10.939, 8.212], [3.768, 4.193, 7.394], [2.983, 2.16, 8.965], [1.07, 1.783, 7.165], [0.985, 4.53, 3.832], [8.528, 6.098, 11.318], [1.963, 10.816, 11.199], [0.245, 2.788, 2.041], [11.194, 5.311, 1.653], [2.104, 8.635, 9.641], [0.551, 1.861, 4.586], [4.891, 1.348, 3.155]], "Si": [[1.014, 2.952, 3.472], [6.477, 4.278, 9.347], [10.001, 9.432, 9.556], [1.425, 2.255, 8.665], [5.683, 10.115, 9.553], [6.661, 7.214, 8.682], [0.842, 0.877, 5.871], [9.364, 6.659, 10.075], [8.52, 3.226, 7.333], [2.18, 8.169, 8.088], [11.052, 5.42, 3.298], [2.903, 9.544, 10.717], [5.294, 0.249, 6.948], [4.195, 2.917, 8.198], [0.563, 0.077, 10.746], [4.657, 6.753, 4.16], [10.811, 4.061, 9.397], [7.945, 10.813, 11.181], [7.243, 9.484, 2.342], [7.975, 4.648, 0.51], [10.029, 10.015, 6.516], [7.955, 0.499, 5.972], [10.756, 3.841, 1.106], [8.46, 3.939, 4.266]]}}, "structure_relaxed_by_dft": {"cubic_cell_side_angstrom": 11.365, "positions_angstrom": {"Al": [[3.147, 5.684, 6.765], [9.489, 7.428, 7.061], [9.321, 7.902, 4.318], [4.293, 8.834, 2.091]], "B": [[3.748, 1.868, 3.187], [5.277, 11.286, 2.843], [0.465, 6.288, 7.006], [9.719, 0.752, 1.089], [2.777, 10.429, 6.4], [6.823, 7.32, 5.851], [6.438, 5.207, 2.822], [8.756, 1.355, 3.462]], "O": [[6.128, 5.867, 9.401], [1.426, 5.52, 6.518], [3.934, 5.904, 5.267], [0.897, 3.791, 8.766], [9.904, 4.358, 3.712], [5.23, 3.293, 9.387], [11.23, 10.361, 9.756], [4.094, 10.158, 9.798], [8.072, 2.541, 3.532], [9.982, 9.055, 7.926], [10.066, 8.059, 10.384], [8.281, 8.883, 3.409], [6.356, 0.338, 5.718], [2.106, 9.509, 7.13], [9.732, 3.321, 8.401], [2.117, 11.32, 5.554], [3.414, 8.739, 0.605], [4.814, 1.748, 7.217], [6.316, 7.265, 7.123], [4.225, 10.543, 2.603], [8.621, 10.203, 9.825], [5.218, 5.71, 3.014], [10.483, 6.073, 6.799], [6.054, 7.432, 4.774], [6.604, 10.982, 2.815], [8.181, 9.807, 1.032], [7.314, 5.005, 3.881], [10.974, 0.425, 0.635], [7.275, 4.024, 7.947], [8.653, 0.831, 0.204], [9.521, 0.945, 2.417], [8.231, 7.312, 5.75], [9.134, 3.761, 1.215], [8.382, 7.04, 8.703], [6.021, 8.563, 1.911], [7.45, 3.875, 10.567], [10.426, 5.613, 9.531], [0.72, 7.432, 7.79], [8.683, 3.837, 5.849], [3.345, 7.143, 7.759], [2.646, 2.483, 3.207], [4.126, 10.58, 6.478], [8.237, 1.64, 7.068], [0.695, 1.369, 9.764], [10.965, 3.528, 10.91], [6.231, 8.56, 9.435], [10.571, 6.863, 3.715], [10.243, 8.715, 5.597], [3.778, 7.858, 3.42], [8.785, 0.593, 4.594], [10.973, 11.253, 6.286], [8.482, 10.466, 6.582], [6.79, 4.883, 1.54], [6.368, 10.896, 10.786], [6.021, 10.925, 8.201], [3.771, 4.193, 7.401], [2.99, 2.159, 8.966], [1.099, 1.789, 7.15], [1.01, 4.525, 3.822], [8.528, 6.095, 11.322], [1.953, 10.808, 11.176], [0.253, 2.78, 2.033], [11.187, 5.311, 1.649], [2.08, 8.61, 9.647], [0.543, 1.863, 4.582], [4.903, 1.353, 3.153]], "Si": [[1.018, 2.944, 3.463], [6.487, 4.27, 9.334], [9.987, 9.428, 9.545], [1.433, 2.265, 8.652], [5.666, 10.105, 9.545], [6.651, 7.208, 8.682], [0.834, 0.881, 5.866], [9.357, 6.656, 10.074], [8.521, 3.214, 7.321], [2.155, 8.149, 8.091], [11.058, 5.413, 3.296], [2.887, 9.531, 10.709], [5.277, 0.236, 6.931], [4.2, 2.905, 8.188], [0.556, 0.091, 10.724], [4.654, 6.753, 4.161], [10.804, 4.051, 9.381], [7.926, 10.807, 11.166], [7.246, 9.477, 2.339], [7.977, 4.639, 0.515], [10.016, 10.007, 6.514], [7.936, 0.493, 5.965], [10.758, 3.839, 1.101], [8.465, 3.938, 4.256]]}}, "run_times": ["melt and quench on the learned potential PET-MAD-S 1.6 (with VASP's single points, to correct its pressure), 6 runs (97 to 102 atoms): 4,787 to 9,011 s each on 4 vCPUs (AMD EPYC).", "r²SCAN+rVV10 relaxation in VASP, 6 runs (97 to 102 atoms): 267 to 595 s each on 16 vCPUs (AMD EPYC).", "r²SCAN response to a field in VASP, 4 runs (97 to 102 atoms): 682 to 1,760 s each on 16 vCPUs (AMD EPYC, Intel Xeon).", "r²SCAN+rVV10 force constants in VASP, 4 runs (97 to 102 atoms): 602 to 713 s each on 16 vCPUs (AMD EPYC, Intel Xeon).", "r²SCAN+rVV10 elastic constants in VASP, 6 runs (97 to 102 atoms): 737 to 1,044 s each on 16 vCPUs (AMD EPYC).", "HSE06 levels in VASP, 4 runs (97 to 102 atoms): 137 to 168 s each on 16 vCPUs (AMD EPYC).", "r²SCAN optical spectrum in VASP, 4 runs (97 to 102 atoms): 417 to 656 s each on 16 vCPUs (AMD EPYC, Intel Xeon).", "r²SCAN response to a field in VASP (again, by damped steps, as the Born charges had missed their sum rule), 3 runs (97 to 102 atoms): 944 to 2,067 s each on 16 vCPUs (AMD EPYC, Intel Xeon)."]}